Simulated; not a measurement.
{"formula": "CaS", "space_group": "Fm-3m", "property": "core-level binding energy in X-ray photoemission", "of": {"line": "S 2p3/2"}, "method": {"name": "HSE06 without the valence electrons' spin–orbit coupling, with a core electron taken out of one atom in a supercell of 32 atoms, and the valence electrons relaxed (ΔSCF)", "program": "dft", "known_error": "In our tests without moments, this calculation in HSE06 missed 25 measured lines of B to Ti by 0.45 eV on average, mostly on the low side."}, "notes": ["The hole leaves the supercell charged. The DFT code adds 0.50 eV for its periodic images, with the electrons' permittivity of 4.6 that it gives in r²SCAN.", "Counted from the valence band's top, an energy tells as much of that top as of the atom's charge, and a spectrum that is counted from the Fermi level would lie higher.", "The energies are the calculation's own, with no measured line to set their scale. In the supercell, the DFT code's search for a lower state of the electrons was off. Satellites, vibrations and surfaces are left out.", "The remaining notes are on the crystal's structure and ground state.", "The gap in r²SCAN is typically 20 to 30% too narrow, by our tests."], "values": {"binding_energy_from_the_valence_band_top_eV": 159.41, "counted_from": "the valence band's top"}, "structure": {"cell": {"a": 5.696}, "sites": [["Ca", "4a", 0, 0, 0], ["S", "4b", 0.5, 0.5, 0.5]], "relaxed_in": "r²SCAN", "starting_structure": "a measured one from the Crystallography Open Database"}, "ground_state": {"method": "r²SCAN", "program": "dft", "energy_above_hull_meV_per_atom": 0, "magnetic_order": "none"}, "notes_on_the_results": {"notes": ["The same calculation in plain r²SCAN gives 161.84 eV. Part of that difference is the core's own, and alike in all of the element's crystals."]}, "run_times": {"this_property": ["HSE06 single point (2 atoms, 128 k-points): 3 s on 16 vCPUs (AMD EPYC).", "r²SCAN DFPT permittivity and Born charges with their ground state (2 atoms, 7×7×7 k-mesh, 7×7×7 k-mesh for the density and further k-points of its own for the field's response): 7 s on 4 vCPUs (Intel Xeon).", "pydefect, image-charge correction: 1 s on 4 vCPUs (Intel Xeon).", "HSE06 ΔSCF core-level binding energy from a ground state and a spin-polarised core-hole run (32 atoms, 2×2×2 k-mesh): 3.2 min on 16 vCPUs (AMD EPYC).", "r²SCAN single point (2 atoms, 128 k-points): 2 s on 4 vCPUs (AMD EPYC).", "r²SCAN ΔSCF core-level binding energy from a ground state and a spin-polarised core-hole run (32 atoms, 2×2×2 k-mesh): 23 s on 16 vCPUs (AMD EPYC).", "Together these used 59 vCPU-minutes."]}}